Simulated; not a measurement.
{"formula": "CaBi2O4", "space_group": "C2/m", "property": "point defect", "of": {"defect": "Ca on Bi's site"}, "method": {"name": "r²SCAN supercell at one k-point, searched from several starting structures in PBEsol, relaxed in VASP, given its energies by single points in our DFT code, corrected for its size, and set against HSE06's band edges", "program": "VASP 6.6.1 for the supercells' structures, with our DFT code for their energies, our DFT code for the band edges and the permittivity, and pydefect 0.10.1 for the correction", "known_error": "This sort of defect wasn't checked systematically, but donors' levels deeper than 0.1 eV were 0.4 eV from measured ones on average, and anion vacancies' 0.6 eV; formation energies were 0.5 eV off for Schottky and Frenkel pairs, nearly all in halides, and a like calculation of neutral oxygen vacancies was 0.8 eV off. All those tests but the oxygen vacancies' had VASP's energies for the supercells, and not our DFT code's. The cells weren't relaxed again in our DFT code, which would usually change the energies only slightly."}, "notes": ["Charges from +3 to −1 were calculated, in a supercell of 56 atoms whose images lie 9.7 Å apart. There, at one mean-value k-point, away from Γ, VASP relaxed 13 defect structures with PBEsol, and then, with r²SCAN, the best at each charge that the defect held. A relaxation stops, often at its first step in the second functional, once it is predicted to gain under 4 meV more in the first or 8 meV in the second, and that gain is counted. One that runs out of steps may have up to 50 meV left. The size correction (after Kumagai and Oba) uses a static permittivity of 7 to 43 by axis.", "This Ca has no valence electron left to give once the defect's charge is −1, so at +1 the further holes are on the host's atoms. Only the nearest neighbours are listed, so longer bonds may be left out. In such a compound of Bi, HSE06's gap may be too wide as well as too narrow, and the levels' depths err with it. The edges' error also passes into the formation energies of charged states, and of those with a shallow or localised carrier."], "caution": "Some of these results are doubtful; see the notes after them.", "structure": {"cell": {"a": 11.241, "b": 3.519, "c": 6.653, "beta": 112.82}, "sites": [["Ca", "2a", 0, 0, 0], ["Bi", "4i", 0.2131, 0, 0.7294], ["O", "4i", 0.1831, 0, 0.3236], ["O", "4i", 0.368, 0, 0.0434]], "relaxed_in": "r²SCAN", "starting_structure": "a calculated one from the Alexandria database"}, "values": {"host_band_gap_eV": 2.91, "stable_charges": null, "transition_levels": [{"charges": "0/-1", "above_valence_band_eV": null, "below_conduction_band_eV": null}], "formation_energy_with_fermi_level_at_valence_band_top_eV": {"0": null, "-1": 2.24}, "formation_energy_with_fermi_level_in_mid_gap_eV": 0.78, "growth_for_these_energies": {"favours_the_defect": "most", "chemical_potentials_from_elements_at_0_K_eV": {"Ca": -5.52, "Bi": -1.56}, "in_equilibrium_with": ["the phases into which the crystal would decompose, in its place", "O₂ gas at 1000 K and 1 bar", "solid Bi₂O₃ from the Materials Project", "solid Ca₄Bi₆O₁₃ from the Materials Project"]}, "opposite_growth": {"chemical_potentials_from_elements_at_0_K_eV": {"Ca": -4.48, "Bi": 0.0}, "in_equilibrium_with": ["the phases into which the crystal would decompose, in its place", "elemental Bi", "solid Bi₂O₃ from the Materials Project", "solid Ca₄Bi₆O₁₃ from the Materials Project"], "adds_to_formation_energy_eV": 0.52}}, "ground_state": {"method": "r²SCAN", "program": "our DFT code", "energy_above_hull_meV_per_atom": 27, "magnetic_order": "none"}, "notes_on_the_results": {"notes": ["Aligned by the mean electrostatic potential, HSE06's valence-band top lies 0.47 eV below r²SCAN's, and its conduction-band bottom 0.25 eV above r²SCAN's, whose gap is 2.19 eV with the supercell's settings. These values leave out spin–orbit coupling, which narrows the ground state's gap by 0.07 eV. Unless it is said below, a deep level stays put while those edges move, so its depth changes by that edge's shift.", "The formation energies and levels are from single points in our DFT code with r²SCAN, at the same k-point, on the structures that VASP relaxed: the perfect cell's and the defect's at charges of +2, +1, 0 and −1. The elements' energies are our DFT code's too, as the chemical potentials are. The structures, the spins, the orbitals that decide which states count and the trapped hole's binding are VASP's. So are r²SCAN's own gap and band edges above.", "The level (0/−1) isn't settled: at a charge of 0, the search for a trapped hole found only one that has at most a quarter of its orbital on any one atom, and whose depth this method can't give. Such a carrier can still be a small polaron that one atom shares with its neighbours. By r²SCAN or r²SCAN+rVV10, with the self-interaction taken out, most that we examined had over two thirds of their orbital on seven atoms. Whatever that state's energy, the charges +1 and −1 cross 0.50 eV above the valence-band top and 2.42 eV below the conduction-band bottom, so the acceptor level is at least that deep.", "At a charge of −1, it has 6 O at 2.30 to 2.56 Å, where Bi had 6 O at 2.14 to 2.70 Å. At a charge of +1, it has 5 O at 2.20 to 2.43 Å, where Bi had 4 O at 2.14 to 2.59 Å, and lies 0.4 Å off the site, and 2 O atoms have moved 0.6 to 0.8 Å off their sites, and two O have formed a bond of 1.51 Å.", "These energies put the crystal 14 meV per atom above its competing phases of other formulas, which is within the functional's error, so it is taken as level with them, which narrows the chemical potentials' range or fixes them.", "These further numbers aren't settled. A state at a charge of 0 isn't counted, since a carrier might trap itself more deeply. If it is counted, then by r²SCAN's own states, at +2, +1, 0 and −1, (+1/0) lies 0.40 eV above the valence-band top, and (0/−1) lies 0.60 eV above the valence-band top. At a charge of 0 the search for a trapped hole found one that is bound by 0.88 eV, but only 24% of it lies on its leading atom. The distortion that traps the hole costs 0.87 eV, so that its light would peak at 1.16 eV.", "Whether a charge more positive than 0 is stable isn't known, since that turns on an energy that this method can't give.", "These numbers aren't settled, and are only for information. The charges that came out stable are +1 and −1. With the Fermi level at the valence-band top, the formation energy came out at 1.26 eV at a charge of +2, 1.24 eV at +1 and 2.15 eV or less at 0. A bound isn't a run's energy, but that of the next charge with a weakly bound carrier added. Counted from the valence-band top, the runs put the level (+1/−1) at 0.50 eV.", "O₂ is taken as no richer than at 1000 K and 1 bar, and all else is at 0 K. With the Fermi level less than 0.67 eV below the conduction-band bottom its energy is below zero, so it would form until it had pushed the Fermi level back.", "The remaining notes are on the crystal's structure and ground state.", "The crystal lies 27 meV per atom above another structure of this formula, one from the Materials Project in space group C2/c.", "Without spin–orbit coupling, a wide gap in r²SCAN of an oxide of Bi is typically within about 10% of the measured edge of absorption."]}, "run_times": {"this_property": ["Our DFT code, r²SCAN single point (7 atoms, 80 k-points): 6 s on 4 vCPUs (AMD EPYC).", "Our DFT code, HSE06 single point with band energies (7 atoms, 80 k-points, bands at 2 k-points): 36 s on 16 vCPUs (AMD EPYC).", "Our DFT code, r²SCAN single point with band energies (7 atoms, 225 k-points, bands at 4 k-points): 9 s on 4 vCPUs (AMD EPYC).", "Our DFT code, r²SCAN DFPT Γ-point phonons, permittivity and Born charges with their ground state (7 atoms, 120 k-points, further k-points of its own for the field's response): 20 s on 16 vCPUs (AMD EPYC).", "pydefect, finite-size charge corrections, 22 runs: 2 to 4 s each on 4 vCPUs, summing to 54 s.", "Our DFT code, r²SCAN single point, 5 runs (56 atoms, 1 k-point): from 22 s (charged cell) to 58 s (spin-polarised, charged cell) on 4 vCPUs (Intel Xeon), summing to 2.8 min.", "Its runs, timed or not, include those on the perfect crystal, and any on an element, but not those behind its hull of competing phases."]}}